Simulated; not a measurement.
{"formula": "Ca4ZnSn2", "space_group": "R-3m", "property": "surface energy and work function", "of": {"face": "(0 0 0 1)", "termination": "Ca, with Sn at 1.02 Å beneath it as cut"}, "method": {"name": "r²SCAN on a slab", "program": "dft", "known_error": "In our r²SCAN tests, work functions were 0.2 eV too low on average and up to 0.7 (37 faces of 16 crystals), and five elements' mean surface energies within 21% of measurement; compounds' are untested."}, "notes": ["The surface stress is rough: in our test on one face of a metal, it went from 0.8 to 1.9 N/m with the mesh and the thickness.", "The cut breaks 12.2 Ca–Ca (3.81 Å) and 8.1 Ca–Sn (3.26 Å) bonds per nm², for the two new faces together.", "The slab is bare and stoichiometric. A learned potential (PET-OMat) chose its cut and starting positions, from which r²SCAN relaxed it. A reconstruction may have been missed, and no other thickness was tried.", "The values leave out spin–orbit coupling."], "caution": "Some of these results are doubtful; see the notes after them.", "structure": {"cell": {"a": 5.335, "c": 26.083}, "sites": [["Ca", "6c", 0, 0, 0.1237], ["Ca", "6c", 0, 0, 0.3739], ["Zn", "3a", 0, 0, 0], ["Sn", "6c", 0, 0, 0.2488]], "relaxed_in": "r²SCAN", "starting_structure": "a calculated one from the Alexandria database", "slab": {"atoms": 14, "thickness_A": 17.4, "surface_cell": {"a": 5.33, "b": 5.33, "gamma": 120.0}}}, "values": {"surface_energy_J_per_m2": 0.46, "work_function_eV": null, "tensile_surface_stress_averaged_over_directions_N_per_m": 0.6, "outer_atoms_move_out_from_slab_middle_A": {"Ca": -0.1}}, "ground_state": {"method": "r²SCAN", "program": "dft", "energy_above_hull_meV_per_atom": 48, "magnetic_order": "none"}, "notes_on_the_results": {"notes": ["The crystal has next to no gap, but the slab has one of 0.38 eV, and its Fermi level is taken at the middle of that. So its levels are unreliable, and aren't given as values."]}, "run_times": {"this_property": ["The learned potential PET-OMat, first guess at the structure, which DFT may not use (7 atoms): 8 s on 4 vCPUs (AMD EPYC).", "The learned potential PET-OMat, screening and relaxations of candidate slabs, 3 runs (at most 112 atoms): from 43 s (1 face) to 3.1 min (14 faces) on 16 vCPUs, summing to 4.5 min.", "r²SCAN relaxation in a fixed cell, 4 runs (cell with vacuum): from 9 s (14 atoms, 49 k-points, 3 steps) to 1.7 min (56 atoms, 16 k-points, 4 steps) on 16 vCPUs (Intel Xeon), summing to 4.0 min.", "r²SCAN single point, 5 runs: from 11 s (14 atoms, 121 k-points, cell with vacuum) to 2.3 min (56 atoms, 36 k-points, cell with vacuum) on 16 vCPUs (Intel Xeon), summing to 6.0 min.", "r²SCAN single point, 3 runs (7 atoms): from 68 s (968 k-points) to 2.0 min (990 k-points) on 4 vCPUs (Intel Xeon), summing to 5.2 min.", "r²SCAN single point with band energies, 4 runs (cell with vacuum): from 19 s (14 atoms, 121 k-points, bands at 12 k-points) to 4.3 min (56 atoms, 36 k-points, bands at 12 k-points) on 16 vCPUs (Intel Xeon), summing to 8.5 min.", "Together these used 6.5 vCPU-hours.", "These runs were for 4 cuts of its faces together."]}}